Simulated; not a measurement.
{"formula": "W2AlSi", "space_group": "P4mm", "property": "electric field gradients and quadrupole couplings", "method": {"name": "r²SCAN", "program": "dft", "known_error": "In our tests on 74 crystals, 83 quadrupole couplings of various elements lay typically 10% from the measured ones, and within 25% four times in five, though small ones can be far off."}, "notes": ["The gradients are for atoms at rest. Vzz is the tensor's principal value of largest size. A coupling is the size of eQVzz/h, for the isotope's tabulated quadrupole moment Q (Stone, IAEA, INDC(NDS)-0833, 2021). A site's number counts its element's sites in the structure's order.", "Spin–orbit coupling is left out, which can move the gradients at and beside W. In our tests it moved some heavy elements' by next to nothing, and Bi's in Bi₂Se₃ by over half.", "We haven't compared a gradient at W1 and W2 with measurement, so the known error doesn't cover it."], "caution": "Some of these results are doubtful; see the notes after them.", "values": {"sites": {"W1": {"Vzz_1e21_V_per_m2": -15.4, "asymmetry": 0.0}, "W2": {"Vzz_1e21_V_per_m2": 10.9, "asymmetry": 0.0}, "Al": {"Vzz_1e21_V_per_m2": -2.32, "asymmetry": 0.0, "Vzz_axis": "along c (towards a neighbouring W)", "isotope": "27Al", "quadrupole_coupling_size_MHz": 8.22, "highest_NQR_line_MHz": 2.47}, "Si": {"Vzz_1e21_V_per_m2": -1.71, "asymmetry": 0.0}}}, "structure": {"cell": {"a": 3.201, "c": 5.682}, "sites": [["W", "1a", 0, 0, 0], ["W", "1b", 0.5, 0.5, 0.2673], ["Al", "1a", 0, 0, 0.5184], ["Si", "1b", 0.5, 0.5, 0.7641]], "relaxed_in": "r²SCAN", "starting_structure": "a calculated one from the Alexandria database"}, "ground_state": {"method": "r²SCAN", "program": "dft", "energy_above_hull_meV_per_atom": 37, "magnetic_order": "none"}, "notes_on_the_results": {"notes": ["By Löwdin's projections, Al's p orbital along the axis of Vzz holds 0.87 electrons, and the two across it 0.72 each on average. These counts move charge from anions to cations, so they compare only between sites with like neighbours, and to about 0.03 electron. In our tests an imbalance of under 0.2 electron followed the gradient poorly.", "At W1, W2 and Si, a coarser mesh of k-points may change the gradient by up to a quarter, or by 0.04 × 10²¹ V/m² where it is small."]}, "run_times": {"this_property": ["r²SCAN single point with electric field gradients (4 atoms, 17,496 k-points): 15 s on 16 vCPUs (AMD EPYC).", "r²SCAN single point with electric field gradients (4 atoms, 6,480 k-points): 21 s on 4 vCPUs (AMD EPYC).", "r²SCAN single point (4 atoms, 3,584 k-points): 17 s on 4 vCPUs (AMD EPYC).", "Together these used 6.5 vCPU-minutes."]}}